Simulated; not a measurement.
{"formula": "CaAg3Au2", "space_group": "C2/m", "property": "relaxed structure and formation energy", "method": {"name": "r²SCAN", "program": "dft", "known_error": "On alloys and other crystals with few anions or none in our tests, it missed measured formation enthalpies by 0.05 eV per atom and volumes by 1.5% on average. Its competing phases and elements may have used any of our builds. Put on one zero, their energies agreed within 0.13 meV per atom in nine of ten, but about one magnetic run in fifty ended in another state."}, "notes": ["A learned potential took the relaxation's first steps, and DFT finished it. No distortion of lower symmetry was looked for, except any that an order of spins or orbitals brings, so the crystal may be unstable against one.", "The values with spin–orbit coupling rest on a further run, with no atom moved. All the others leave it out.", "The hull is built from a list of measured and predicted phases of these elements, in the same method. Most of those were relaxed by a learned potential and then loosely by DFT, which in a few left the potential's cell as it was.", "In our tests the cohesive energies of 22 transition metals missed by 0.4 eV per atom on average, and a compound carries its elements' errors in proportion.", "The states at the Fermi level are averaged over about 0.1 eV.", "A label such as Ag1 counts that element's sites, in the structure's order.", "The formation energy is relative to fcc Ca, fcc Ag and fcc Au.", "Our list of phases has no other structure of this formula, so none was compared."], "values": {"formation_energy_eV_per_atom": -0.321, "energy_above_hull_meV_per_atom": 61, "cohesive_energy_eV_per_atom": 3.24, "band_gap_eV": 0.0, "states_at_fermi_level_per_eV_per_atom": 0.28, "unenhanced_sommerfeld_coefficient_mJ_per_K2_per_mol_of_atoms": 0.66, "density_g_per_cm3": 10.49, "volume_Å3_per_atom": 19.99, "magnetic_order": "none", "formation_energy_with_spin_orbit_eV_per_atom": -0.32, "band_gap_with_spin_orbit_eV": 0.0, "states_at_fermi_level_with_spin_orbit_per_eV_per_atom": 0.28, "dimensions_of_bonding": 3, "is_polar": false, "nearest_neighbours_Å": {"Ag–Ag": 2.78, "Ag–Au": 2.78, "Au–Au": 2.78, "Ca–Au": 3.05}, "neighbours": {"Ca": "7 Au at 3.05 to 3.27 Å, 5 Ag at 3.13 to 3.45 Å and 1 Ca at 3.67 Å", "Ag1": "6 Ag at 2.78 to 3.24 Å, 4 Au (1 at 2.81, 2 at 2.95 and 1 at 3.28 Å) and 1 Ca at 3.13 Å", "Ag2": "6 Ag at 2.80 to 2.94 Å, 3 Au (1 at 2.87 and 2 at 2.88 Å) and 1 Ca at 3.34 Å", "Ag3": "4 Ag (2 at 2.78, 1 at 2.81 and 1 at 2.97 Å), 3 Au (2 at 2.78 and 1 at 2.79 Å) and 3 Ca (2 at 3.38 and 1 at 3.45 Å)", "Au1": "6 Ag (5 at 2.78 to 2.88 and 1 at 3.28 Å), 1 Au at 2.83 Å and 3 Ca (1 at 3.05 and 2 at 3.07 Å)", "Au2": "2 Au at 2.78 and 2.83 Å, 4 Ag (1 at 2.79, 1 at 2.87 and 2 at 2.95 Å) and 4 Ca (2 at 3.15 and 2 at 3.27 Å)"}, "lowest_mixture_of_other_formulas": [{"formula": "CaAu2", "space_group": "Imma", "share_of_atoms": 0.5, "formation_energy_eV_per_atom": -0.763, "structure_is_from": "the Materials Project"}, {"formula": "Ag", "share_of_atoms": 0.5}], "energy_above_that_mixture_meV_per_atom": 61}, "structure": {"cell": {"a": 13.978, "b": 4.485, "c": 9.037, "beta": 122.14}, "sites": [["Ca", "4i", 0.1346, 0, 0.0096], ["Ag", "4i", 0.0584, 0, 0.3862], ["Ag", "4i", 0.2837, 0, 0.4463], ["Ag", "4i", 0.4221, 0, 0.3071], ["Au", "4i", 0.2111, 0, 0.7499], ["Au", "4i", 0.4339, 0, 0.8187]], "relaxed_in": "r²SCAN", "before_relaxation": {"source": "a calculated one from the Alexandria database", "space_group": "C2/m", "cell": {"a": 14.151, "b": 4.535, "c": 9.126, "beta": 122.8}, "sites": [["Ca", "4i", 0.1328, 0, 0.0066], ["Ag", "4i", 0.0577, 0, 0.3909], ["Ag", "4i", 0.2795, 0, 0.4395], ["Ag", "4i", 0.4201, 0, 0.3036], ["Au", "4i", 0.2133, 0, 0.7558], ["Au", "4i", 0.4325, 0, 0.8164]]}}, "notes_on_the_results": {"notes": ["No lower state came from starting with parallel spins.", "Its electrons could fill whole bands, but these overlap the next by at least 1.72 eV."]}, "run_times": {"relaxation_and_ground_state": ["The learned potential PET-MAD, first guess at the structure, which DFT may not use (12 atoms): 11 s on 4 vCPUs (Intel Xeon).", "r²SCAN single point, 2 runs (12 atoms): 12 s (45 k-points, spin-polarised) and 49 s (144 k-points, light settings) on 4 vCPUs.", "r²SCAN single point, 3 runs (12 atoms): from 6 s (144 k-points, spin-polarised, light settings) to 25 s (400 k-points) on 16 vCPUs, summing to 38 s.", "r²SCAN relaxation, 2 runs (12 atoms): 14 s (200 k-points, 6 steps) and 16 s (400 k-points, 5 steps) on 16 vCPUs (AMD EPYC).", "r²SCAN single point with band energies (12 atoms, 200 k-points, bands at 264 k-points): 51 s on 16 vCPUs (Intel Xeon).", "r²SCAN single point with density of states (12 atoms, 108 k-points, 864-point k-mesh for the density of states): 39 s on 16 vCPUs (Intel Xeon).", "r²SCAN+SOC single point with density of states (12 atoms, 108 k-points, 864-point k-mesh for the density of states): 77 s on 16 vCPUs (Intel Xeon).", "Together these used 67 vCPU-minutes."]}}